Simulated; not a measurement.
{"formula": "ThReB4", "space_group": "Cmmm", "property": "Seebeck coefficient against doping and temperature", "of": {"carriers": "electrons"}, "method": {"name": "Boltzmann equation at a constant relaxation time, on HSE06's bands with spin–orbit coupling, as our own script fitted them to its levels and r²SCAN's", "program": "The DFT code and BoltzTraP2 26.3.1", "known_error": "In our tests on five undoped semimetals at 300 K, it had the wrong sign in two, and missed the measured coefficients by 8 to 79 μV/K, while it gave another, Fe₂VAl, a false gap of about 1 eV. In later tests with the DFT code on ScAs and WSi₂, whose bands overlap by over 1 eV, it had the right signs, and missed their small coefficients by up to 7 μV/K. Our only test on a doped crystal whose bands overlap by over 0.1 eV in r²SCAN was Cu₃SbSe₄, which is really a semiconductor, and there it missed measured coefficients by up to 370 μV/K."}, "notes": ["Each mass is that of one parabolic band with as many electrons and the same conductivity or Seebeck coefficient. Those are of the electrons alone, and count the undoped crystal's own among them.", "The values without an axis are for grains of all orientations side by side.", "While one sign of carrier conducts, the coefficient depends on how the relaxation time changes with energy, and not on its length. The second set of values has scattering in proportion to the density of states, which in doped crystals missed measurements by more, nearly always falling short, and sometimes had the wrong sign. Among undoped semimetals it had the measured sign in CoSi, NbP, NbAs, TaAs and ScAs, but on r²SCAN's bands not in Fe₂VAl.", "Doping only moves the Fermi level in the static crystal's bands, which is crude at 10²¹ per cm³. Phonon drag and polarons are left out, and whether the crystal can be so doped or so heated isn't calculated."], "caution": "Some of these results are doubtful; see the notes after them.", "structure": {"cell": {"a": 7.479, "b": 9.57, "c": 3.739}, "sites": [["Th", "4i", 0, 0.1985, 0], ["Re", "4g", 0.3182, 0, 0], ["B", "4h", 0.1307, 0, 0.5], ["B", "4j", 0, 0.411, 0.5], ["B", "8q", 0.2186, 0.345, 0.5]], "relaxed_in": "r²SCAN", "starting_structure": "a calculated one from the Materials Project"}, "values": {"net_doping_per_cm3": [1e+18, 1e+19, 1e+20, 1e+21], "seebeck_coefficient_microvolt_per_K": {"300 K": [-4, -4, -4, -4], "600 K": [-8, -8, -8, -7], "900 K": [-11, -11, -11, -9]}, "seebeck_coefficient_with_scattering_by_density_of_states_microvolt_per_K": {"300 K": [-9, -8, -8, -6], "600 K": [-15, -15, -15, -15], "900 K": [-20, -20, -20, -19]}, "seebeck_coefficient_by_axis_microvolt_per_K": {"a": {"300 K": [-6, -6, -5, -2], "600 K": [-11, -11, -11, -5], "900 K": [-15, -15, -14, -9]}, "b": {"300 K": [-1, -1, -1, -2], "600 K": [0, 0, 0, -1], "900 K": [1, 1, 1, 0]}, "c": {"300 K": [-5, -5, -5, -7], "600 K": [-10, -11, -11, -13], "900 K": [-15, -15, -15, -16]}}, "conductivity_over_relaxation_time_1e18_per_ohm_m_s": {"300 K": [180, 180, 180, 190], "600 K": [180, 180, 180, 190], "900 K": [180, 180, 180, 190]}, "conductivity_over_relaxation_time_by_axis_1e18_per_ohm_m_s": {"a": {"300 K": [260, 260, 260, 270], "600 K": [250, 250, 250, 260], "900 K": [250, 250, 250, 260]}, "b": {"300 K": [130, 130, 130, 130], "600 K": [130, 130, 130, 130], "900 K": [130, 130, 130, 130]}, "c": {"300 K": [170, 170, 170, 180], "600 K": [170, 170, 170, 180], "900 K": [170, 170, 170, 180]}}, "undoped_seebeck_coefficient_microvolt_per_K": {"300 K": -4, "600 K": -8, "900 K": -11}, "undoped_seebeck_coefficient_with_scattering_by_density_of_states_microvolt_per_K": {"300 K": -9, "600 K": -15, "900 K": -20}, "undoped_seebeck_coefficient_by_axis_microvolt_per_K": {"a": {"300 K": -6, "600 K": -11, "900 K": -15}, "b": {"300 K": -1, "600 K": 0, "900 K": 1}, "c": {"300 K": -5, "600 K": -10, "900 K": -15}}, "undoped_conductivity_over_relaxation_time_1e18_per_ohm_m_s": {"300 K": 180, "600 K": 180, "900 K": 180}, "undoped_conductivity_over_relaxation_time_by_axis_1e18_per_ohm_m_s": {"a": {"300 K": 260, "600 K": 250, "900 K": 250}, "b": {"300 K": 130, "600 K": 130, "900 K": 130}, "c": {"300 K": 170, "600 K": 170, "900 K": 170}}, "undoped_carriers_of_each_sign_per_cm3": {"300 K": 1.6e+21, "600 K": 1.6e+21, "900 K": 1.7e+21}, "fermi_level_above_the_conduction_band_bottom_eV": {"300 K": [0.32, 0.32, 0.33, 0.4], "600 K": [0.32, 0.32, 0.33, 0.4], "900 K": [0.33, 0.33, 0.33, 0.4]}, "conductivity_mass_in_electron_masses": {"300 K": [0.44, 0.44, 0.45, 0.49], "600 K": [0.46, 0.46, 0.46, 0.51], "900 K": [0.48, 0.48, 0.49, 0.53]}, "seebeck_mass_in_electron_masses": {"300 K": [1.0, 1.0, 1.0, 0.86], "600 K": [1.0, 1.0, 1.0, 0.89], "900 K": [1.0, 1.0, 1.0, 0.92]}, "highest_power_factor_over_relaxation_time_1e10_W_per_m_K2_s": {"300 K": 0.35, "600 K": 1.3, "900 K": 2.2}, "doping_at_that_power_factor_per_cm3": {"300 K": 1e+17, "600 K": 1e+17, "900 K": 1e+17}, "seebeck_coefficient_at_that_power_factor_microvolt_per_K": {"300 K": -4, "600 K": -8, "900 K": -11}, "overlap_of_these_bands_eV": 0.98}, "ground_state": {"method": "r²SCAN", "program": "dft", "energy_above_hull_meV_per_atom": 0, "magnetic_order": "none"}, "notes_on_the_results": {"notes": ["The bands are r²SCAN's, corrected by a fit to HSE06's own levels at 64 k-points. Near the edges the fit misses a point that is left out of it by about 14 meV, on average.", "The bands have an overlap of 0.98 eV, against an overlap of 0.85 eV in r²SCAN with spin–orbit coupling. A narrow gap or an overlap can change much with the method, and these results with it. HSE06 places f bands only roughly, so these results would be unreliable if the narrow f bands of Th lay near a band edge, which this calculation doesn't tell.", "Within 0.3 eV of their bottom, the conduction bands have minima at a point near k = (0.6, 0, 0) (2 valleys), at a point near k = (0, 0.63, 0) (2 valleys, 0.02 eV higher) and at a point near k = (0, 0.6, 0.21) (4 valleys, 0.05 eV higher). Here k is in the reciprocal axes of the conventional cell. Valleys with a barrier of under 15 meV between them count as one.", "BoltzTraP2 interpolated the bands from 835 k-points that symmetry leaves distinct, and misses further points in and around the overlap by about 7 meV.", "If the real crystal has a gap, even HSE06 may leave it too narrow or closed, since the structure was relaxed without one, which can move the bonds that set it.", "The undoped crystal's own electrons and holes change the coefficient by 10 μV/K or more up to 10²¹ per cm³ at 300 K, up to 10²¹ at 600 K and up to 10²¹ at 900 K, and the second set's often at heavier doping and lower temperature too. Those values hang on the overlap, and on giving electrons and holes the same relaxation time.", "The undoped values hang on the overlap, and the coefficient above all on the assumption that electrons and holes have the same relaxation time.", "The highest power factor is sought among the dopings of 10¹⁷ to 10²¹ per cm³ that give the coefficient the carriers' own sign, and leave the Fermi level within 0.5 eV of the overlap. At 300, 600 and 900 K it is still rising at one of those limits. At 300, 600 and 900 K its coefficient is under 100 μV/K in size, so the carriers' own conduction of heat would leave a poor thermoelectric."]}, "run_times": {"this_property": ["r²SCAN+SOC single point with band energies, 11 runs (12 atoms, 384 k-points): from 9 s (bands at 12 k-points) to 36 s (bands at 130 k-points) on 16 vCPUs (AMD EPYC), summing to 4.5 min.", "Gaussian-process model of a hybrid's correction to the bands, 4 runs: 2 s each on 4 vCPUs (Intel Xeon), summing to 8 s.", "HSE06+SOC single point with band energies, 3 runs (12 atoms, 45 k-points, light settings): from 48 s (bands at 16 k-points) to 53 s (bands at 20 k-points) on 16 vCPUs (AMD EPYC), summing to 2.5 min.", "BoltzTraP2, band interpolation and Boltzmann transport (12 atoms, 8 bands, 835 irreducible k-points): 28 s on 4 vCPUs (Intel Xeon).", "BoltzTraP2, band interpolation and search for valleys (12 atoms, 8 bands, 835 irreducible k-points): 24 s on 4 vCPUs (Intel Xeon).", "Together these used 1.9 vCPU-hours."]}}